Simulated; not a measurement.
{"fragment": "Al(CH3CH(CH2)CH3)2Cl", "formula": "AlC8H18Cl", "abbreviations": {"CH3CH(CH2)CH3": "isobutyl, C4H9"}, "face": "Al₃Ti(110)", "about": "Part of a network of reactions for the thermal atomic layer deposition of Al3Ti on itself. The slab was cut from the crystal at rev-vdW-DF2's lattice (a = 3.833, c = 8.610 Å), and is 8.1 Å thick, with its lowest 57% of atoms held and Al outermost. In rev-vdW-DF2 it had the lowest surface energy of 23 endings of 9 low-index faces that aren't polar, each in its smallest cell, at chemical potentials midway between those of the film's equilibria with its two neighbouring solids. In rev-vdW-DF2's tests of this slab with Cl, CO and an adatom, a finer k-mesh than the energies' moved an energy of adsorption by up to 0.03 eV (1.9%), a wider cell (where the site was the same) by 0.007 eV (0.5%), and more held layers by 0.07 eV (4.5%), where the percentages are of those energies' mean size.", "method": "Plane-wave PAW DFT. rev-vdW-DF2 made the structures and vibrations, from starts that learned potentials proposed, and r²SCAN+rVV10, optB88-vdW and RPBE are single points on those structures. optB88-vdW is close kin to rev-vdW-DF2, so their agreement shows little, and RPBE has no dispersion, so it binds large fragments too weakly. A star marks what is adsorbed. Each fragment is alone in its cell on a clean face, where a film that grows is crowded and rough. Energies are electronic, with no zero-point energy unless they say so. The slab is Al88Ti24, with its lowest 64 atoms held, in a cell of 1.87 nm² by 27.5 Å, with a dipole correction. Its k-mesh is 2×2 shifted for structures and 2×2 shifted for energies, which are extrapolated from a Gaussian smearing of 0.2 eV. Each energy had a search for lower electronic states. rev-vdW-DF2's also tested for a magnet, and the other methods have spin only where it found one. Free molecules and solids were relaxed in rev-vdW-DF2 too, in cells and meshes of their own, and each method has one cutoff for them and the slab. Atoms count as bonded within 1.22 times the sum of their covalent radii plus 0.1 Å, and hollows of different stacking aren't told apart. Wavenumbers are with the slab held still, so by the reduced mass the stretch of a bond to one of its atoms is too low, by up to about half where that atom is much the lighter.", "search": "The learned potential PET-MAD relaxed 112 starts, which were made by docking it at random sites. It then tried 96 changes to the lowest. Another learned potential relaxed 144 more starts. DFT relaxed 4 of the proposed structures.", "known_errors": ["Against 9 binding energies of H, O and small molecules on Ru, Rh and Ir, derived from measurements, the mean absolute error was 0.33 eV (29% of the mean size) in rev-vdW-DF2, 0.49 (43%) in r²SCAN+rVV10, 0.33 (29%) in optB88-vdW and 0.29 (25%) in RPBE. In rev-vdW-DF2, all of them were too strong. RPBE's error is mostly that of NH₃ and two alkanes, which it binds too weakly or not at all. In rev-vdW-DF2, 7 differences between them of over 0.2 eV (0.61 on average) were 25% off, and 100% had the right sign. So rev-vdW-DF2 missed our pass mark (0.2 eV and 25%, with differences under 50% off and 85% right in sign). Trends between faces are barely tested. No measured case had a halogen, a precursor or a large ligand, or was on Mo or a compound.", "In all 26 whole reactions that were checked against tabulated enthalpies (of metal halides, carbonyls and RuO₄), all four methods put the way from the gaseous precursor to the film too far uphill, by a mean 1.6 to 1.9 eV a molecule (47% to 57% of the mean size). Their spread doesn't show this error, and how it's shared among the steps is unknown.", "A random 75 early fragments were searched again, about three times as hard and from another seed. In rev-vdW-DF2 that found a state over 0.1 eV lower (3% of a mean formation energy) in 6 of them, by at most 0.8 eV. The larger ones among them had had about 50 to 65 starts on PET-MAD, where later ones have 112."], "first_starts_that_became_something_else_on_PET-MAD": {"Al(CH3CH(CH2)CH3)Cl* + CH3CH(CH2)CH3*": 26}, "adsorption_energy_eV": {"reaction": "Al(CH3CH(CH2)CH3)2Cl(g) → Al(CH3CH(CH2)CH3)2Cl*", "rev-vdW-DF2": -1.46, "r²SCAN+rVV10": -1.57, "optB88-vdW": -1.49, "RPBE": 0.02, "range": "1.59 eV, 140% of their mean size (0.11 eV without RPBE)", "signs": "too near zero to tell"}, "formation_energy_eV": {"reaction": "Al(solid) + 8 CH4(g) + HCl(g) → Al(CH3CH(CH2)CH3)2Cl* + 7.5 H2(g)", "rev-vdW-DF2": 2.54, "r²SCAN+rVV10": 3.04, "optB88-vdW": 2.28, "RPBE": 5.27, "range": "2.99 eV, 91% of their mean size (0.76 eV without RPBE)", "signs": "agree"}, "desorption": {"about": "Whole, by detailed balance with an ideal gas, assuming that every collision sticks with no barrier, on 15 sites a nm². It may react sooner. The adsorbate's atoms vibrate harmonically on a rigid slab, with imaginary modes and those under 50 cm⁻¹ raised to that, which understates the entropy of what is loosely bound.", "°C": [200, 300, 400], "rev-vdW-DF2_zero_point_change_on_adsorbing_eV": -0.01, "free_energy_of_adsorption_at_10_Pa_eV": {"rev-vdW-DF2": [-0.01, 0.29, 0.59], "r²SCAN+rVV10": [-0.12, 0.18, 0.48], "optB88-vdW": [-0.03, 0.27, 0.56]}, "log10_rate_constant_per_s": {"rev-vdW-DF2": [3.7, 6.3, 8.1], "r²SCAN+rVV10": [2.5, 5.3, 7.3], "optB88-vdW": [3.5, 6.1, 7.9], "range": [1.2, 1.0, 0.8]}, "unbound_at_this_structure_or_too_weakly_bound_for_a_rate_in": ["RPBE"]}, "in_rev-vdW-DF2": {"bonded": "Al to 3 Al and 1 Ti; C to 1 Al; Cl to 1 Al", "bonds_to_the_slab_Å": {"Al1–Al(s)": [2.67, 2.98, 3.04], "Al1–Ti(s)": [2.85], "C15–Al(s)": [2.26], "Cl28–Al(s)": [2.36]}, "own_bonds_Å": {"Al1–C2": 2.0, "C2–C5": 1.54, "C5–C7": 1.53, "C5–C11": 1.53, "Al1–C15": 2.23, "C15–C18": 1.54, "C18–C20": 1.53, "C18–C24": 1.53, "Al1–Cl28": 2.44}, "bader_charge_e": -1.02, "bader_charges_e": {"Al1": 1.44, "C2": -0.64, "C5": 0.08, "C7": 0.01, "C11": 0.02, "C15": -0.84, "C18": 0.09, "C20": 0.02, "C24": 0.01, "Cl28": -0.87}, "work_function_eV": {"clean": 4.31, "with_it": 4.23}, "d_band_centre_of_the_bonded_atoms_when_clean_eV": 1.23, "largest_move_of_a_slab_atom_Å": 0.18, "wavenumbers_cm-1": "34 40 48 52 71 83 86 97 110 115 152 171 182 198 212 235 245 250 272 275 296 348 365 387 390 417 487 555 604 634 798 808 890 903 920 929 940 941 990 1001 1051 1052 1141 1145 1157 1168 1181 1196 1289 1301 1304 1312 1340 1342 1354 1360 1365 1380 1424 1428 1434 1435 1444 1446 1447 1451 2796 2824 2864 2899 2903 2904 2912 2918 2919 2926 2969 2970 2981 2984 2986 2990 2994 3000", "poses_and_their_eV_above_it_on_the_structures_mesh": [["Al to 3 Al and 1 Ti; C to 1 Al; Cl to 1 Al", 0.0], ["Al to 3 Al and 1 Ti; Cl to 1 Al", 0.16]], "structure_Å": "Al1 0.00 0.00 1.57; C2 -0.78 1.19 2.99; H3 -0.15 2.10 2.90; H4 -0.50 0.76 3.97; C5 -2.25 1.60 3.00; H6 -2.56 1.84 1.96; C7 -3.16 0.48 3.51; H8 -4.22 0.80 3.53; H9 -2.88 0.19 4.54; H10 -3.11 -0.42 2.88; C11 -2.47 2.87 3.83; H12 -3.53 3.19 3.80; H13 -1.86 3.70 3.45; H14 -2.19 2.70 4.88; C15 -0.38 -2.03 2.41; H16 -1.33 -1.57 2.77; H17 -0.74 -3.04 2.09; C18 0.54 -2.28 3.62; H19 0.89 -1.31 4.01; C20 -0.24 -2.97 4.74; H21 0.39 -3.13 5.63; H22 -0.61 -3.96 4.41; H23 -1.12 -2.38 5.05; C24 1.78 -3.10 3.25; H25 1.48 -4.10 2.88; H26 2.37 -2.60 2.47; H27 2.43 -3.25 4.12; Cl28 2.27 0.40 2.37; Ti(s) 0.02 0.25 -1.27; Al(s) 2.45 1.05 0.11; Al(s) -2.40 -0.57 -0.10; Al(s) -0.18 -2.27 0.17"}, "doubts": ["Some of these results are doubtful; see the notes after them."], "notes_on_the_results": {"doubts": ["In DFT 2 of its 4 starts didn't stay whole, and the lowest of those became Al(CH3CH(CH2)CH3)Cl* + CH3CH(CH2)CH3*, so this minimum may be a high and short-lived one, whose energy is no guide to how strongly the face binds it."]}, "run_times": ["a search for a fragment's poses with the learned potential PET-MAD (140 atoms): 1,749 s on 16 vCPUs (Intel Xeon).", "relaxations with a learned potential, and not DFT (140 atoms): 50 s on one shared H100.", "rev-vdW-DF2 relaxation of a slab, 5 runs (112 to 140 atoms): 39 to 1,364 s each on 16 vCPUs (AMD EPYC, Intel Xeon).", "rev-vdW-DF2 single point on a slab, with a search for lower electronic states, 3 runs (112 to 140 atoms): 21 to 570 s each on 16 vCPUs (AMD EPYC).", "r²SCAN+rVV10 single point on a slab, with a search for lower electronic states, 2 runs (112 to 140 atoms): 121 to 255 s each on 16 vCPUs (AMD EPYC, Intel Xeon).", "optB88-vdW single point on a slab, with a search for lower electronic states, 2 runs (112 to 140 atoms): 41 to 72 s each on 16 vCPUs (AMD EPYC, Intel Xeon).", "RPBE single point on a slab, with a search for lower electronic states, 2 runs (112 to 140 atoms): 27 to 36 s each on 16 vCPUs (AMD EPYC).", "rev-vdW-DF2 force constants of an adsorbate by finite differences in the DFT code, 5 runs (140 atoms): 955 to 1,572 s each on 16 vCPUs (AMD EPYC, Intel Xeon)."]}